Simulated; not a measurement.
{"conductor": "Ir (fcc)", "grain_boundary": "asymmetric 35.4° boundary (1 -4 1)/(-11 -4 5) (Σ27)", "guest": "O", "series": ["One O atom in each repeat of the asymmetric 35.4° boundary (1 -4 1)/(-11 -4 5) (Σ27) of Ir (fcc)"], "method_of_the_energies": "Plane-wave PAW DFT in our DFT code, at 0 K, without vibrations or spin–orbit coupling. The periodic cell has 200 atoms, and two boundaries about 15 Å apart, which an inversion makes alike. r²SCAN relaxed its atoms (to 0.015 eV/Å, on a coarser mesh, and without the program's test for saddles) and its third vector. The energies are single points on a mesh of 22 k-points in the whole zone, in a single layer along the normal, with a Gaussian smearing of 0.15 eV extrapolated to none, and with the search for lower electronic states on. Those in PBEsol and RPBE are on r²SCAN's structures, scaled evenly to each method's own bulk volume. The plane waves fade out smoothly around 570 eV in r²SCAN, 510 eV in PBEsol and 510 eV in RPBE. The segregation energy is the cost of moving the guest to the boundary from the perfect crystal, so a negative one favours the boundary. In the perfect crystal the guest has the lowest of 4 forms that r²SCAN relaxed, in holes that a learned potential proposed or in an atom's place. That cell is fixed, and has 144 sites and 70 k-points. Any of the host's atoms that are gained or lost count at the bulk's energy. The clean boundary has the same cutoffs and k-points.", "method_of_the_resistance": "Landauer transmission at zero bias between two semi-infinite perfect crystals, from plane-wave PAW DFT in our DFT code, in r²SCAN, PBEsol, LAK (the meta-GGA of Lebeda, Aschebrock and Kümmel) and PBEsol+SOC (with spin–orbit coupling), all on one structure. The junction's potential comes from a slab of 298 atoms, with about 15 Å or more of each crystal, k-points that span 38 Å or more, a Gaussian smearing of 0.1 eV and no search for lower electronic states. Each crystal's potential comes from a bulk run of its own. The plane waves fade out smoothly around 570 eV in r²SCAN, 510 eV in PBEsol, 570 eV in LAK and 510 eV in PBEsol+SOC. The conductance per area, G, is averaged over the electrons' energies at 300 K, with the atoms at rest, and is summed over 50 inequivalent k-points in r²SCAN, on a fixed mesh of 12×8. With G₁ and G₂ the perfect crystals' ballistic conductances, the specific resistance is 1/G − (1/G₁ + 1/G₂)/2, a formula that takes the arriving electrons' directions to be randomised. 1 fΩ m² is 10⁻¹⁵ Ω m². The junction is one boundary of the periodic cell, cut midway to the next on each side, and not relaxed again. The program's second, refined self-consistent run was left out.", "structure_found_by": "The clean boundary is the lowest that r²SCAN relaxed after a search on learned potentials. The learned potential PET-MAD relaxed one O atom in each of 173 of the boundary's holes, which gave 123 unlike sites that lie within 4 Å of its plane and beside a disturbed atom. This series takes that potential's three lowest, and others spread evenly over its ranks. This one was number 64 from the lowest, and r²SCAN relaxed it, with no annealing. The guests repeat with the cell.", "tests": "For three lone O and C atoms at such boundaries in Ru and Cu, finer meshes at the boundary changed the segregation energy by at most 0.025 eV (2.5%). A finer sum over k-points, with 15 Å of each crystal in place of 11, changed the added resistance by at most 3% of itself. Thicker grains weren't tested with a guest. Without one, grains about 1.7 times as thick changed the resistance by 7% in MoSi2, by 4% in Cu and by under 2% in seven other conductors. On 15 ordered grain boundaries in 11 conductors, 25 Å of each crystal in the slab changed the resistance by at most 0.5%. As a second code, SIESTA with TBtrans repeated 21 of our smaller general boundaries and faults in PBEsol, on the same structures and by the same formula. Of those, 9 had guests, and all were drawn at random. Our DFT code's whole resistance differed from SIESTA's by a median 0.9%, and by at most 19%.", "lab_check": "We found no usable measurement of what a known amount of an impurity adds to a boundary's resistance. On elemental metals' clean boundaries this method missed its lab check, as in earlier studies, since real polycrystals resisted up to several times as much. These energies haven't been compared with measurements.", "geometry": {"chosen": "At random, from the boundaries with unlike planes on the two sides that fit a small periodic cell, are turned by over 15° and lie over 10° from a symmetric one, leaving out those near Σ3 to Σ11. It stands for a general boundary, but isn't a draw from a real film's.", "lower grain": {"plane": "(1 -4 1)", "along_x": "[1 0 -1]"}, "upper grain": {"plane": "(-11 -4 5)", "along_x": "[1 -4 -1]"}, "disorientation_deg": 35.4, "that_smallest_equivalent_rotation's_axis_from_the_boundary's_normal_deg": 18, "sigma": 27, "largest_strain_of_either_grain_in_the_plane_percent": 0.0, "r²SCAN_lattice_constants_A": [3.845, 3.845, 3.845]}, "guests_per_nm2": 1.06, "segregation_energy_eV": {"r²SCAN": -0.54, "PBEsol": -0.57, "RPBE": -0.36}, "resistance": {"r²SCAN": {"specific_resistance_fOhm_m2": 0.751, "conductance_per_fOhm_m2": 0.8052, "perfect_crystal's_ballistic_conductance_per_fOhm_m2": {"lower grain": 2.06, "upper grain": 2.02}, "percent_of_channels_reflected": {"lower grain": 60.8, "upper grain": 60.0}, "percent_that_must_reflect_for_want_of_a_channel_at_the_same_wavevector_of_this_cell": {"lower grain": 5.0, "upper grain": 3.0}, "change_in_the_resistance_on_every_other_k_point_percent": 1.0}, "PBEsol": {"specific_resistance_fOhm_m2": 0.734, "conductance_per_fOhm_m2": 0.8183, "perfect_crystal's_ballistic_conductance_per_fOhm_m2": {"lower grain": 2.07, "upper grain": 2.03}, "percent_of_channels_reflected": {"lower grain": 60.4, "upper grain": 59.8}, "percent_that_must_reflect_for_want_of_a_channel_at_the_same_wavevector_of_this_cell": {"lower grain": 5.0, "upper grain": 3.0}, "change_in_the_resistance_on_every_other_k_point_percent": 1.0}, "LAK": {"specific_resistance_fOhm_m2": 0.786, "conductance_per_fOhm_m2": 0.7781, "perfect_crystal's_ballistic_conductance_per_fOhm_m2": {"lower grain": 2.02, "upper grain": 1.98}, "percent_of_channels_reflected": {"lower grain": 61.5, "upper grain": 60.8}, "percent_that_must_reflect_for_want_of_a_channel_at_the_same_wavevector_of_this_cell": {"lower grain": 5.0, "upper grain": 3.0}, "change_in_the_resistance_on_every_other_k_point_percent": 1.1}, "PBEsol+SOC": {"specific_resistance_fOhm_m2": 0.766, "conductance_per_fOhm_m2": 0.779, "perfect_crystal's_ballistic_conductance_per_fOhm_m2": {"lower grain": 1.94, "upper grain": 1.93}, "percent_of_channels_reflected": {"lower grain": 59.8, "upper grain": 59.5}, "percent_that_must_reflect_for_want_of_a_channel_at_the_same_wavevector_of_this_cell": {"lower grain": 4.0, "upper grain": 3.0}, "change_in_the_resistance_on_every_other_k_point_percent": 0.1}}, "its_range_across_methods_as_percent_of_their_mean": 6.8, "resistivity_that_one_such_boundary_across_a_line_every_10_nm_would_add_uOhm_cm": {"r²SCAN": 7.51, "PBEsol": 7.34, "LAK": 7.86, "PBEsol+SOC": 7.66}, "the_clean_boundary": {"r²SCAN_energy_J_m2": 1.98, "specific_resistance_fOhm_m2": {"r²SCAN": 0.622, "PBEsol": 0.611, "LAK": 0.649, "PBEsol+SOC": 0.649}}, "added_resistance": {"fOhm_m2": {"r²SCAN": 0.129, "PBEsol": 0.124, "LAK": 0.137, "PBEsol+SOC": 0.117}, "as_percent_of_the_clean": {"r²SCAN": 20.7, "PBEsol": 20.3, "LAK": 21.1, "PBEsol+SOC": 18.1}, "agreement": "Every method has the resistance rise.", "fOhm_m2_on_every_other_k_point": {"r²SCAN": 0.127, "PBEsol": 0.124, "LAK": 0.134, "PBEsol+SOC": 0.117}}, "the_boundary": {"about": "In r²SCAN, against the perfect crystal with as many atoms. An atom is disturbed if its dozen or so nearest neighbours lie, as a root mean square, over 0.27 Å from their places on either side. Those counts, the distances and the holes are of the host's atoms alone. A guest's neighbours reach to 1.25 times its shortest bond to another element, allowing for the atoms' sizes.", "guests": [{"height_over_the_boundary's_plane_A": 2.3, "neighbours_A": [["Ir", 1.97], ["Ir", 1.98], ["Ir", 1.99], ["Ir", 2.03]], "Voronoi_volume_A3": 11.0, "Bader_charge_e": -0.93}], "the_guest_in_the_bulk": {"sort": "in an atom's place", "neighbours_A": [["Ir", 1.98], ["Ir", 1.98], ["Ir", 1.98]], "Voronoi_volume_A3": 13.6, "Bader_charge_e": -0.85}, "farthest_that_a_host_atom_moved_A": 0.53, "with_the_guests": {"repeat's_area_A2": 94.1, "excess_volume_A3_per_A2": 0.48, "disturbed_atoms_per_nm2": 42.5, "thickness_of_their_layer_A": 6.9, "change_in_pairs_within_3.28_A_per_nm2": {"Ir–Ir": -29.8}, "shortest_distances_A": {"Ir–Ir": {"here": 2.49, "in_the_bulk": 2.72}}, "roomiest_hole's_distance_to_its_atoms_A": {"here": 2.2, "in_the_bulk": 1.92}}, "clean": {"repeat's_area_A2": 94.1, "excess_volume_A3_per_A2": 0.39, "disturbed_atoms_per_nm2": 39.3, "thickness_of_their_layer_A": 6.6, "change_in_pairs_within_3.28_A_per_nm2": {"Ir–Ir": -24.4}, "shortest_distances_A": {"Ir–Ir": {"here": 2.48, "in_the_bulk": 2.72}}, "roomiest_hole's_distance_to_its_atoms_A": {"here": 2.18, "in_the_bulk": 1.92}}}, "structure": {"repeat_in_the_plane_A": [[8.1564, 0.0, 0.0], [2.7188, 11.5349, 0.0]], "lower_crystal": {"fills_the_heights_below_A": 0.0, "vectors_A": [[-2.7188, 0.0, 0.0], [0.0, -11.5349, 0.0], [1.3594, -4.4858, 0.4531]], "atoms_A": [["Ir", 0.68, 2.243, -0.227]]}, "atoms_between_A": [["Ir", 10.216, 9.294, 0.25], ["Ir", 7.488, 9.305, 0.258], ["Ir", 4.759, 9.299, 0.267], ["Ir", 6.12, 4.797, 0.634], ["Ir", 8.824, 4.811, 0.667], ["Ir", 3.411, 4.805, 0.679], ["Ir", 2.021, 0.309, 1.109], ["Ir", 4.753, 0.33, 1.128], ["Ir", 7.476, 0.322, 1.147], ["Ir", 8.827, 7.384, 1.585], ["Ir", 6.115, 7.363, 1.621], ["Ir", 3.41, 7.387, 1.625], ["Ir", 7.458, 2.87, 1.988], ["Ir", 4.768, 2.87, 1.989], ["Ir", 2.03, 2.867, 2.021], ["Ir", 8.865, 9.915, 2.496], ["Ir", 6.098, 9.921, 2.52], ["Ir", 3.424, 9.939, 2.549], ["Ir", 2.014, 5.43, 2.901], ["Ir", 7.469, 5.457, 2.925], ["Ir", 4.786, 5.459, 2.936], ["Ir", 3.362, 0.959, 3.379], ["Ir", 6.129, 0.964, 3.403], ["Ir", 0.679, 0.966, 3.449], ["Ir", 2.019, 7.99, 3.855], ["Ir", 7.477, 8.012, 3.884], ["Ir", 4.767, 8.064, 4.065], ["Ir", 3.423, 3.51, 4.197], ["Ir", 8.759, 3.506, 4.226], ["Ir", 6.118, 3.513, 4.278], ["Ir", 7.488, 10.589, 4.649], ["Ir", 10.226, 10.584, 4.762], ["Ir", 4.761, 10.671, 4.805], ["Ir", 3.385, 6.074, 5.062], ["Ir", 8.818, 6.081, 5.189], ["Ir", 6.158, 6.121, 5.286], ["Ir", 4.728, 1.663, 5.537], ["Ir", 7.47, 1.633, 5.669], ["Ir", 1.969, 3.973, 6.26], ["Ir", 2.899, 8.385, 6.271], ["Ir", 6.386, 8.59, 6.297], ["Ir", 4.771, 4.178, 6.495], ["Ir", 7.447, 4.164, 6.542], ["Ir", 8.775, 9.828, 6.761], ["Ir", 1.756, 1.387, 6.854], ["Ir", 6.596, 11.243, 6.946], ["Ir", 4.275, 10.206, 7.284], ["Ir", 8.91, 7.376, 7.5], ["Ir", 3.061, 5.944, 7.555], ["Ir", 7.647, 0.327, 7.891], ["Ir", 5.466, 1.97, 8.023], ["Ir", 6.59, 6.224, 8.051], ["Ir", 3.123, 3.404, 8.397], ["Ir", 8.991, 4.905, 8.504], ["Ir", 4.556, 7.856, 8.624], ["Ir", 2.225, 9.328, 8.795], ["Ir", 8.112, 10.848, 9.03], ["Ir", 3.289, 0.988, 9.101], ["O", 4.888, 10.874, 9.101], ["Ir", 0.865, 2.251, 9.283], ["Ir", 6.777, 3.838, 9.388], ["Ir", 4.527, 5.314, 9.627], ["Ir", 2.206, 6.829, 9.806], ["Ir", 8.108, 8.244, 9.931], ["Ir", 5.975, 9.601, 10.161], ["Ir", 3.377, 11.282, 10.301], ["Ir", 6.729, 1.284, 10.313], ["Ir", 4.531, 2.759, 10.564], ["Ir", 2.219, 4.23, 10.712], ["Ir", 8.117, 5.722, 10.853], ["Ir", 5.883, 7.176, 10.936], ["Ir", 3.59, 8.701, 11.106], ["Ir", 9.427, 10.171, 11.285], ["Ir", 4.485, 0.162, 11.432], ["Ir", 2.213, 1.64, 11.568], ["Ir", 8.104, 3.145, 11.69], ["Ir", 5.868, 4.661, 11.882], ["Ir", 3.581, 6.147, 12.028], ["Ir", 9.465, 7.648, 12.222], ["Ir", 7.213, 9.131, 12.391], ["Ir", 4.942, 10.626, 12.48], ["Ir", 8.093, 0.583, 12.659], ["Ir", 5.861, 2.084, 12.796], ["Ir", 3.592, 3.579, 12.939], ["Ir", 1.306, 5.076, 13.095], ["Ir", 7.21, 6.577, 13.26], ["Ir", 4.938, 8.054, 13.381], ["Ir", 2.686, 9.556, 13.543], ["Ir", 8.569, 11.051, 13.716], ["Ir", 3.569, 1.022, 13.836], ["Ir", 1.29, 2.513, 13.974], ["Ir", 7.212, 4.009, 14.161], ["Ir", 4.945, 5.497, 14.294], ["Ir", 2.666, 6.997, 14.444], ["Ir", 8.572, 8.491, 14.639], ["Ir", 6.302, 9.982, 14.77], ["Ir", 4.028, 11.478, 14.894], ["Ir", 7.197, 1.452, 15.077], ["Ir", 4.943, 2.935, 15.205], ["Ir", 2.667, 4.426, 15.338]], "upper_crystal": {"fills_the_heights_above_A": 15.437, "vectors_A": [[8.1564, 0.0, 0.0], [2.7188, 11.5349, 0.0], [-2.2657, 1.4953, 0.151]], "atoms_A": [["Ir", 2.674, 4.431, 15.361]]}}, "run_times": ["relaxations of the guest in the boundary's holes, on the learned potential PET-MAD (200 atoms): 585 s on 32 vCPUs (Intel Xeon).", "r²SCAN relaxation of the boundary with its guest, in our DFT code (200 atoms): 18 s on one H100.", "r²SCAN relaxation of the clean boundary, in our DFT code (198 atoms): 70 s on 32 vCPUs (AMD EPYC).", "relaxations of the guest in the perfect crystal's holes, on the learned potential PET-MAD (145 atoms): 149 s on 32 vCPUs (AMD EPYC).", "r²SCAN relaxation of the guest in the perfect crystal, in our DFT code, 4 runs (144 to 145 atoms): 18 to 30 s each on one H200.", "r²SCAN single point of the perfect supercell, in our DFT code, 2 runs (144 atoms): 12 to 70 s each on one H200.", "r²SCAN single point of the guest in the perfect crystal, in our DFT code (144 atoms): 111 s on one H200.", "PBEsol relaxation of the bulk, in our DFT code (1 atoms): 6 s on 16 vCPUs (AMD EPYC).", "PBEsol single point of the guest in the perfect crystal, in our DFT code (144 atoms): 69 s on one H200.", "PBEsol single point of the perfect supercell, in our DFT code (144 atoms): 47 s on one H200.", "RPBE relaxation of the bulk, in our DFT code (1 atoms): 9 s on 16 vCPUs (AMD EPYC).", "RPBE single point of the guest in the perfect crystal, in our DFT code (144 atoms): 69 s on one H200.", "RPBE single point of the perfect supercell, in our DFT code (144 atoms): 40 s on one H200.", "r²SCAN single point of the bicrystal with its guests, in our DFT code (200 atoms): 90 s on one H100.", "r²SCAN single points of the grains' perfect crystals, in our DFT code (1 atoms): 15 s on one H200.", "PBEsol single point of the bicrystal with its guests, in our DFT code (200 atoms): 862 s on 32 vCPUs (AMD EPYC).", "PBEsol single points of the grains' perfect crystals, in our DFT code (1 atoms): 12 s on one H100.", "RPBE single point of the bicrystal with its guests, in our DFT code (200 atoms): 1,080 s on 32 vCPUs (AMD EPYC).", "RPBE single points of the grains' perfect crystals, in our DFT code (1 atoms): 11 s on one H100.", "r²SCAN single point of the bicrystal, in our DFT code (198 atoms): 78 s on one H200.", "PBEsol single point of the bicrystal, in our DFT code (198 atoms): 35 s on one H100.", "RPBE single point of the bicrystal, in our DFT code (198 atoms): 37 s on one H100.", "r²SCAN transmission in our DFT code, 2 runs (297 to 298 atoms): 262 to 274 s each on one H100.", "PBEsol transmission in our DFT code, 2 runs (297 to 298 atoms): 222 to 238 s each on one H100.", "LAK transmission in our DFT code, 2 runs (297 to 298 atoms): 265 to 273 s each on one H100.", "transmission in our DFT code, with no result as it ran out of memory, 2 runs: 146 to 172 s each on one H100.", "PBEsol+SOC transmission in our DFT code, in which at least one calculation stopped for want of memory, 2 runs: 4 to 10 s each on 32 vCPUs (AMD EPYC, Intel Xeon).", "PBEsol+SOC transmission in our DFT code, 2 runs (297 to 298 atoms): 2,485 to 2,487 s each on one H100.", "r²SCAN relaxation of the boundary with its guests taken out again, in our DFT code (198 atoms): 488 s on 32 vCPUs (AMD EPYC 9755)."]}